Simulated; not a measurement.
{"formula": "TlH2PO3", "space_group": "Pna2_1", "property": "Seebeck coefficient against doping and temperature", "of": {"carriers": "holes"}, "method": {"name": "Boltzmann equation at a constant relaxation time, on r²SCAN's bands with spin–orbit coupling", "program": "The DFT code and BoltzTraP2 26.3.1", "known_error": "In our only tests with gaps over 1 eV in r²SCAN, on three oxides and TiCoSb, whose gaps reach 2.2 eV, it fell short of all 14 measured coefficients, typically by a third. Our checks add no k-points between the lines that a note describes, so a value can occasionally be off by several times what they show, above all where many bands cross near an edge, as in a supercell."}, "notes": ["Each mass is that of one parabolic band with as many holes and the same conductivity or Seebeck coefficient.", "The values without an axis are for grains of all orientations side by side.", "While one sign of carrier conducts, the coefficient depends on how the relaxation time changes with energy, and not on its length. The second set of values has scattering in proportion to the density of states, which in doped crystals missed measurements by more, nearly always falling short, and sometimes had the wrong sign.", "The highest power factor is sought among the dopings of 10¹⁷ to 10²¹ per cm³ that give the coefficient the carriers' own sign, and leave the Fermi level within 0.5 eV of the gap.", "Doping only moves the Fermi level in the static crystal's bands, which is crude at 10²¹ per cm³. Phonon drag and polarons are left out, and whether the crystal can be so doped or so heated isn't calculated.", "The remaining notes are on the crystal's structure and ground state.", "The gap in r²SCAN is typically 20 to 30% too narrow, by our tests.", "With spin–orbit coupling a gap in r²SCAN is usually too narrow, so it needn't be nearer the real one than the gap without."], "values": {"net_doping_per_cm3": [1e+18, 1e+19, 1e+20, 1e+21], "seebeck_coefficient_microvolt_per_K": {"300 K": [665, 467, 269, 85], "600 K": [727, 529, 330, 135], "900 K": [757, 558, 360, 161]}, "seebeck_coefficient_with_scattering_by_density_of_states_microvolt_per_K": {"300 K": [651, 452, 254, 62], "600 K": [702, 503, 304, 106], "900 K": [731, 533, 334, 135]}, "seebeck_coefficient_by_axis_microvolt_per_K": {"a": {"300 K": [684, 485, 286, 95], "600 K": [744, 546, 347, 150], "900 K": [771, 573, 374, 173]}, "b": {"300 K": [668, 469, 271, 86], "600 K": [725, 526, 328, 128], "900 K": [751, 552, 354, 152]}, "c": {"300 K": [652, 453, 255, 74], "600 K": [713, 515, 316, 123], "900 K": [746, 547, 349, 152]}}, "conductivity_over_relaxation_time_1e18_per_ohm_m_s": {"300 K": [0.01, 0.1, 1.0, 11], "600 K": [0.01, 0.1, 1.0, 10], "900 K": [0.0094, 0.094, 0.94, 8.8]}, "conductivity_over_relaxation_time_by_axis_1e18_per_ohm_m_s": {"a": {"300 K": [0.0095, 0.095, 0.98, 12], "600 K": [0.011, 0.11, 1.1, 12], "900 K": [0.011, 0.11, 1.1, 11]}, "b": {"300 K": [0.0071, 0.071, 0.72, 7.9], "600 K": [0.0072, 0.072, 0.72, 7.0], "900 K": [0.0065, 0.065, 0.65, 6.0]}, "c": {"300 K": [0.014, 0.14, 1.4, 13], "600 K": [0.012, 0.12, 1.2, 11], "900 K": [0.011, 0.11, 1.1, 9.6]}}, "fermi_level_below_the_valence_band_top_eV": {"300 K": [-0.14, -0.08, -0.02, 0.09], "600 K": [-0.32, -0.2, -0.08, 0.08], "900 K": [-0.53, -0.35, -0.17, 0.04]}, "conductivity_mass_in_electron_masses": {"300 K": [2.8, 2.8, 2.8, 2.6], "600 K": [2.8, 2.8, 2.8, 2.8], "900 K": [3.0, 3.0, 3.0, 3.2]}, "seebeck_mass_in_electron_masses": {"300 K": [3.8, 3.8, 3.7, 3.0], "600 K": [3.1, 3.0, 3.0, 2.6], "900 K": [2.6, 2.6, 2.5, 2.2]}, "highest_power_factor_over_relaxation_time_1e10_W_per_m_K2_s": {"300 K": 9.8, "600 K": 19, "900 K": 23}, "doping_at_that_power_factor_per_cm3": {"300 K": 4e+20, "600 K": 7e+20, "900 K": 8e+20}, "seebeck_coefficient_at_that_power_factor_microvolt_per_K": {"300 K": 156, "600 K": 170, "900 K": 184}, "gap_of_these_bands_eV": 3.91}, "structure": {"cell": {"a": 6.655, "b": 6.842, "c": 8.879}, "sites": [["Tl", "4a", 0.0079, 0.0556, 0], ["H", "4a", 0.0543, 0.3917, 0.3688], ["H", "4a", 0.2186, 0.6969, 0.2185], ["P", "4a", 0.0333, 0.5091, 0.747], ["O", "4a", 0.1334, 0.6535, 0.6438], ["O", "4a", 0.1491, 0.5885, 0.1606], ["O", "4a", 0.1671, 0.3507, 0.8133]], "relaxed_in": "r²SCAN", "starting_structure": "a calculated one from the Materials Cloud three-dimensional crystals database, as copied in the data set Massive Atomic Diversity"}, "ground_state": {"method": "r²SCAN", "program": "dft", "energy_above_hull_meV_per_atom": 9, "magnetic_order": "none"}, "notes_on_the_results": {"notes": ["The bands have a gap of 3.91 eV, against a gap of 4.14 eV without spin–orbit coupling.", "Within 0.3 eV of their top, the valence bands have maxima at Γ (one valley) and at the zone-boundary point k = (0, 0.5, 0.5) (one valley, 0.15 eV lower). Here k is in the reciprocal axes of the conventional cell. Valleys with a barrier of under 15 meV between them count as one. Where two bands cross, the interpolation can make the crossing look like a valley.", "The sums count the calculated bands' states within 1.2 eV of the band edges, with BoltzTraP2's limit on the Fermi function's argument (fd._FD_XMAX) set to 60. For the second set, our script finds the mean squared velocity at each energy in bins of 0.005 meV, on up to eight randomly shifted k-meshes.", "BoltzTraP2 interpolated the bands from 441 k-points that symmetry leaves distinct, and misses further points near the edges by about 1 meV. The crystal's lattice planes lie up to 8.9 Å apart, so each k-point near a band edge was put on a line of 12 across the zone, at right angles to those planes. As a check, the sums were repeated with lines of half as many, and with a Fourier series that is smoother from one line to the next, each time with other random shifts. That changes the given tables of Seebeck coefficients and conductivities by 3% or less, with a coefficient's size taken as at least 86 μV/K and at most 500."]}, "run_times": {"this_property": ["r²SCAN+SOC single point with band energies, 3 runs (28 atoms, 24 k-points): from 49 s (bands at 26 k-points) to 94 s (bands at 87 k-points) on 16 vCPUs (AMD EPYC), summing to 3.5 min.", "r²SCAN+SOC single point with band energies, 2 runs (28 atoms, 24 k-points): 3.4 min (bands at 149 k-points) and 7.2 min (bands at 148 k-points) on 16 vCPUs (Intel Xeon).", "BoltzTraP2, band interpolation and Boltzmann transport, 3 runs (28 atoms, 22 bands): from 21 s (441 irreducible k-points) to 23 s (326 irreducible k-points) on 4 vCPUs (Intel Xeon), summing to 66 s.", "BoltzTraP2, band interpolation and search for valleys (28 atoms, 22 bands, 150 irreducible k-points): 3 s on 4 vCPUs (AMD EPYC).", "Together these used 3.9 vCPU-hours."]}}